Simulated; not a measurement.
{"formula": "CuPuSnS3", "space_group": "P2_1/m", "property": "effective masses", "method": {"name": "r²SCAN without spin–orbit coupling or phonons, as the bare bands' conductivity masses, averaged over each edge's carriers at 300 K", "program": "The DFT code and BoltzTraP2 26.3.1"}, "notes": ["A carrier's mass is the harmonic mean over directions.", "The distance to the next band is the least at one k-point, among the states within 0.1 eV of the edge.", "A density-of-states mass is that of one band with both spins which would hold as many carriers.", "The moments are held in their order, which a real crystal may have lost at 300 K. Another order, even of nearly the same energy, can halve or double a heavy mass.", "In reality an actinide's 5f bands are much changed by spin–orbit coupling and by correlation, which are left out, so the figures for any edge that is made of them are only a rough guide.", "Coordinates of k are in the reciprocal axes of the conventional cell.", "The remaining notes are on the crystal's structure and ground state.", "A partly filled 5f shell has several states in r²SCAN, and a calculation can end in one that is up to 0.1 eV per atom above the lowest, with another gap and another ranking of the magnetic orders. An order of the 5f electrons can distort a crystal far more here than it really does: in our tests it strained a cubic one by 3.5%.", "r²SCAN puts the filled 5f levels of plutonium too high and the empty ones too low, so the real gap may be much wider than r²SCAN's.", "With spin–orbit coupling a gap in r²SCAN is usually too narrow, so it needn't be nearer the real one than the gap without.", "r²SCAN can choose the wrong magnetic order, or give one to a crystal that really has none."], "caution": "Some of these results are doubtful; see the notes after them.", "values": {"electron_mass_mₑ": 3.2, "electron_masses_by_direction_mₑ": {"at 14° from [101]": 1.6, "at 15° from [10−1]": 5.8, "along b": 7.7}, "electron_density_of_states_mass_mₑ": 3.8, "effective_density_of_conduction_states_at_300_K_per_cm3": 1.9e+20, "conduction_bottom_at": "zone-boundary point k = (0.5, 0, 0)", "distance_to_the_next_conduction_band_of_its_spin_eV": 0.0, "distance_to_the_conduction_bottom_of_the_other_spin_eV": 0.75, "hole_mass_mₑ": 3.9, "hole_masses_by_direction_mₑ": {"along a": 2.2, "along b": 4.5, "normal to the ab plane": 10}, "hole_density_of_states_mass_mₑ": 2.2, "effective_density_of_valence_states_at_300_K_per_cm3": 7.9e+19, "valence_top_at": "Γ", "distance_to_the_next_valence_band_of_its_spin_eV": 0.0, "distance_to_the_valence_top_of_the_other_spin_eV": 0.61}, "structure": {"cell": {"a": 4.087, "b": 10.574, "c": 6.688, "beta": 107.07}, "sites": [["Cu", "2e", 0.4703, 0.25, 0.9514], ["Pu", "2a", 0, 0, 0], ["Sn", "2e", 0.5942, 0.25, 0.5132], ["S", "2e", 0.0757, 0.25, 0.1482], ["S", "4f", 0.3707, 0.0755, 0.7292]], "relaxed_in": "r²SCAN", "starting_structure": "a calculated one from the Alexandria database"}, "ground_state": {"method": "r²SCAN", "program": "dft", "energy_above_hull_meV_per_atom": 48, "magnetic_order": "ferromagnetic", "kind_of_order_is_decided_in_this_method": false}, "notes_on_the_results": {"notes": ["HSE06 puts the conduction bottom at zone-boundary point k = (0, 0, 0.5), so the electrons' masses may differ from these.", "The gap of these bands, 0.55 eV, is well under HSE06's, 1.68, so their edges may be other states than the real ones, or have other shapes.", "The remaining notes are on the crystal's structure and ground state.", "The crystal's relaxation began in space group Cmcm with 12 atoms in the primitive cell, and didn't keep that symmetry.", "The ground state's moments on plutonium are the spins alone, without the orbital moments that spin–orbit coupling brings. The real moments on plutonium, and their order, may be quite different, or they may vanish.", "The magnetic order is undecided, since an order that lay near or below parallel spins in rougher runs has no final run on this structure."], "on_the_method": {"known_error": "We have no test on magnets or on bands as narrow as its electrons' and holes', whose masses depend strongly on the functional, and whose real carriers often hop as small polarons."}}, "run_times": {"this_property": ["r²SCAN single point with band energies, 6 runs (12 atoms, 162 k-points, spin-polarised): from 79 s (bands at 320 k-points) to 2.8 min (bands at 288 k-points) on 16 vCPUs, summing to 13 min.", "BoltzTraP2, band interpolation and Boltzmann transport (12 atoms, 10 bands, 601 irreducible k-points): 25 s on 4 vCPUs (AMD EPYC).", "Together these used 3.4 vCPU-hours."]}}